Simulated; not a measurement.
{"formula": "Au2BiAs", "space_group": "R-3m", "property": "orbital make-up of the electronic states", "method": {"name": "r²SCAN, with Löwdin's projections of the states", "program": "our DFT code", "known_error": "In our tests on 61 crystals, our DFT code and VASP agreed within 0.05 eV on a centre and 1 point on a share nine times in ten, but another choice of orbitals often changes a share by 10 to 60% of itself, and typically moves a centre by 0.1 eV, or by 0.3 for an early metal's d and 0.7 for a metal's p."}, "notes": ["Our DFT code projects the states on free atoms' orbitals, made orthogonal by Löwdin's method, and our own script averages over energy, so counts and shares are approximate.", "A shell's centre is the mean energy of the middle 80% of its filled states, over all its element's atoms, and its marks are the means around their 10% and 90% points. Its count includes its share of the bonds, so a formally empty shell has one too.", "Energies are from the Fermi level, and states are counted down to −12 eV, or −17 for Bi 6s, Bi 6p, As 4s and As 4p. A shell may have gaps between its marks, so its centre is a mean and needn't be a level. Weight in a distant band can pull a mark far out, and the centre too.", "Densities of states are of both spins, and are converged to about 5%, except beside narrow peaks and in dips. Those at the Fermi level are averaged over about 0.1 eV, so beside a steep edge they take in its tail.", "The rest of the states lies in shells that aren't named, such as most elements' outer s, or in no orbital, as between the atoms. Most metals' empty p shells aren't projected on, so their neighbours' counts and shares take in part of that weight.", "These states are calculated without spin–orbit coupling, which would split Au 5d and Bi 6p."], "values": {"filled_shells": {"Au 5d": {"electrons_per_atom": 9.6, "centre_eV": -4.75, "lower_mark_eV": -6.0, "upper_mark_eV": -3.3}, "Bi 6s": {"electrons_per_atom": 1.9, "centre_eV": -11.1, "lower_mark_eV": -12.3, "upper_mark_eV": -4.9}, "Bi 6p": {"electrons_per_atom": 3.1, "centre_eV": -3.44, "lower_mark_eV": -6.3, "upper_mark_eV": -0.6}, "As 4s": {"electrons_per_atom": 1.9, "centre_eV": -11.02, "lower_mark_eV": -12.5, "upper_mark_eV": -3.2}, "As 4p": {"electrons_per_atom": 3.7, "centre_eV": -3.66, "lower_mark_eV": -6.6, "upper_mark_eV": -0.5}}, "states_at_the_fermi_level_per_eV_per_atom": 0.41, "mean_states_per_eV_per_atom_in_ranges_from_the_fermi_level": {"−1.5 to 0 eV": 0.45, "−0.3 to 0 eV": 0.41, "0 to 0.3 eV": 0.44, "0 to 1.5 eV": 0.45}, "shares_at_the_fermi_level_percent": {"As 4p": 39, "Bi 6p": 32, "Au 5d": 15, "As 4s": 1, "Bi 6s": 1, "the rest": 12}, "states_at_the_fermi_level_per_eV_per_atom_of_its_element": {"Au 5d": 0.12, "Bi 6s": 0.016, "Bi 6p": 0.52, "As 4s": 0.025, "As 4p": 0.65}}, "structure": {"cell": {"a": 4.049, "c": 18.809}, "sites": [["Au", "6c", 0, 0, 0.2373], ["Bi", "3a", 0, 0, 0], ["As", "3b", 0, 0, 0.5]], "relaxed_in": "r²SCAN", "starting_structure": "a calculated one from the Alexandria database"}, "ground_state": {"method": "r²SCAN", "program": "our DFT code", "energy_above_hull_meV_per_atom": 105, "magnetic_order": "none"}, "notes_on_the_results": {"notes": ["Within 1.5 eV of the Fermi level the density of states, per eV and atom and averaged over about 0.1 eV, is highest (0.52) at +0.60 eV. Within 1.5 eV of the Fermi level it is lowest (0.34) at +1.45 eV."]}, "run_times": {"this_property": ["Our DFT code, r²SCAN single point with density of states (4 atoms, 10×10×10 k-mesh, 19×19×19 k-mesh for the density of states): 10 s on 16 vCPUs (AMD EPYC)."]}}